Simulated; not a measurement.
{"formula": "HfPd6Cu5", "space_group": "Cmmm", "property": "orbital make-up of the electronic states", "method": {"name": "r²SCAN, with Löwdin's projections of the states", "program": "our DFT code", "known_error": "In our tests on 61 crystals, our DFT code and VASP agreed within 0.05 eV on a centre and 1 point on a share nine times in ten, but another choice of orbitals often changes a share by 10 to 60% of itself, and typically moves a centre by 0.1 eV, or by 0.3 for an early metal's d and 0.7 for a metal's p."}, "notes": ["Our DFT code projects the states on free atoms' orbitals, made orthogonal by Löwdin's method, and our own script averages over energy, so counts and shares are approximate.", "A shell's centre is the mean energy of the middle 80% of its filled states, over all its element's atoms, and its marks are the means around their 10% and 90% points. Its count includes its share of the bonds, so a formally empty shell has one too.", "Energies are from the Fermi level, and states are counted down to −12 eV, or −17 for Hf 5d. A shell may have gaps between its marks, so its centre is a mean and needn't be a level. Weight in a distant band can pull a mark far out, and the centre too.", "Densities of states are of both spins, and are converged to about 5%, except beside narrow peaks and in dips. Those at the Fermi level are averaged over about 0.1 eV, so beside a steep edge they take in its tail.", "These states are calculated without spin–orbit coupling, which would split Hf 5d."], "caution": "Some of these results are doubtful; see the notes after them.", "values": {"filled_shells": {"Hf 5d": {"electrons_per_atom": 2.8, "centre_eV": -3.55, "lower_mark_eV": -5.4, "upper_mark_eV": -1.0}, "Pd 4d": {"electrons_per_atom": 9.4, "centre_eV": -3.13, "lower_mark_eV": -4.9, "upper_mark_eV": -1.2}, "Cu 3d": {"electrons_per_atom": 9.8, "centre_eV": -2.37, "lower_mark_eV": -4.1, "upper_mark_eV": -1.2}}, "states_at_the_fermi_level_per_eV_per_atom": 0.32, "mean_states_per_eV_per_atom_in_ranges_from_the_fermi_level": {"−1.5 to 0 eV": 1.16, "−0.3 to 0 eV": 0.26, "0 to 0.3 eV": 0.28, "0 to 1.5 eV": 0.31}, "shares_at_the_fermi_level_percent": {"Pd 4d": 26, "Cu 3d": 18, "Hf 5d": 11, "the rest": 45}, "states_at_the_fermi_level_per_eV_per_atom_of_its_element": {"Hf 5d": 0.42, "Pd 4d": 0.17, "Cu 3d": 0.14}}, "structure": {"cell": {"a": 4.034, "b": 12.013, "c": 6.896}, "sites": [["Hf", "2a", 0, 0, 0], ["Pd", "4l", 0, 0.5, 0.2567], ["Pd", "8n", 0, 0.1684, 0.256], ["Cu", "2d", 0, 0, 0.5], ["Cu", "4i", 0, 0.3288, 0], ["Cu", "4j", 0, 0.3357, 0.5]], "relaxed_in": "r²SCAN", "starting_structure": "a calculated one from the Alexandria database"}, "ground_state": {"method": "r²SCAN", "program": "our DFT code", "energy_above_hull_meV_per_atom": 30, "magnetic_order": "none"}, "notes_on_the_results": {"notes": ["Within 1.5 eV of the Fermi level the density of states, per eV and atom and averaged over about 0.1 eV, is highest (2.57) at the lower end of that range. Within 1.5 eV of the Fermi level it is lowest (0.21) at +0.35 eV.", "The rest of the states lies in shells that aren't named, such as most elements' outer s, or in no orbital, as between the atoms. At the Fermi level it is so large that the named shells are a poor description. Most metals' empty p shells aren't projected on, so their neighbours' counts and shares take in part of that weight.", "The remaining notes are on the crystal's structure and ground state.", "The crystal's relaxation began in space group P2/m with 12 atoms in the primitive cell, and ended within 0.03 Å of the higher symmetry of space group Cmmm."]}, "run_times": {"this_property": ["Our DFT code, r²SCAN single point with density of states (12 atoms, 405 k-points, 2,890-point k-mesh for the density of states): 1.7 min on 16 vCPUs (Intel Xeon)."]}}